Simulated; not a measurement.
{"formula": "Ti2Mn2RhIrGe2", "space_group": "P-4m2", "property": "relaxed structure and formation energy", "method": {"name": "r²SCAN", "program": "dft", "known_error": "On alloys and other crystals with few anions or none in our tests, it missed measured formation enthalpies by 0.05 eV per atom and volumes by 1.5% on average. Its competing phases and elements may have used any of our builds. Put on one zero, their energies agreed within 0.13 meV per atom in nine of ten, but about one magnetic run in fifty ended in another state."}, "notes": ["A learned potential took the relaxation's first steps, and DFT finished it. No distortion of lower symmetry was looked for, except any that an order of spins or orbitals brings, so the crystal may be unstable against one.", "The values with spin–orbit coupling rest on a further run, with no atom moved. All the others leave it out.", "The hull is built from a list of measured and predicted phases of these elements, in the same method. Most of those were relaxed by a learned potential and then loosely by DFT, which in a few left the potential's cell as it was.", "In our tests the cohesive energies of 22 transition metals missed by 0.4 eV per atom on average, and a compound carries its elements' errors in proportion.", "A label such as Mn1 counts that element's sites, in the structure's order.", "Our list of phases has no other structure of this formula, so none was compared.", "In an intermetallic compound, boride, carbide or silicide of a transition metal, the gap in r²SCAN can be too wide as well as too narrow."], "caution": "Some of these results are doubtful; see the notes after them.", "structure": {"cell": {"a": 4.211, "c": 5.956}, "sites": [["Ti", "2g", 0, 0.5, 0.2499], ["Mn", "1a", 0, 0, 0], ["Mn", "1c", 0.5, 0.5, 0.5], ["Rh", "1b", 0.5, 0.5, 0], ["Ir", "1d", 0, 0, 0.5], ["Ge", "2g", 0, 0.5, 0.7527]], "relaxed_in": "r²SCAN", "before_relaxation": {"source": "a calculated one from the Open Quantum Materials Database", "space_group": "P-4m2", "cell": {"a": 4.236, "c": 5.993}, "sites": [["Ti", "2g", 0, 0.5, 0.2491], ["Mn", "1a", 0, 0, 0], ["Mn", "1c", 0.5, 0.5, 0.5], ["Rh", "1b", 0.5, 0.5, 0], ["Ir", "1d", 0, 0, 0.5], ["Ge", "2g", 0, 0.5, 0.7519]]}}, "values": {"formation_energy_eV_per_atom": -0.515, "energy_above_hull_meV_per_atom": 152, "cohesive_energy_eV_per_atom": 5.03, "band_gap_eV": 0.39, "gap_is_direct": true, "least_direct_gap_eV": 0.39, "density_g_per_cm3": 10.16, "volume_Å3_per_atom": 13.2, "magnetic_order": "none", "formation_energy_with_spin_orbit_eV_per_atom": -0.511, "band_gap_with_spin_orbit_eV": 0.4, "least_direct_gap_with_spin_orbit_eV": 0.4, "dimensions_of_bonding": 3, "is_polar": false, "nearest_neighbours_Å": {"Mn–Ge": 2.57, "Rh–Ge": 2.57, "Ti–Ir": 2.58, "Ti–Mn": 2.58}, "neighbours": {"Ti": "4 Mn at 2.58 Å, 2 Rh at 2.58 Å, 2 Ir at 2.58 Å and 6 Ge (1 at 2.96, 4 at 2.98 and 1 at 2.99 Å)", "Mn1": "4 Ge at 2.57 Å, 4 Ti at 2.58 Å, 4 Rh at 2.98 Å and 2 Ir at 2.98 Å", "Mn2": "4 Ti at 2.58 Å, 4 Ge at 2.59 Å, 4 Ir at 2.98 Å and 2 Rh at 2.98 Å", "Rh": "4 Ge at 2.57 Å, 4 Ti at 2.58 Å and 6 Mn at 2.98 Å", "Ir": "4 Ti at 2.58 Å, 4 Ge at 2.59 Å and 6 Mn at 2.98 Å", "Ge": "4 Mn (2 at 2.57 and 2 at 2.59 Å), 2 Rh at 2.57 Å, 2 Ir at 2.59 Å and 6 Ti (1 at 2.96, 4 at 2.98 and 1 at 2.99 Å)"}, "lowest_mixture_of_other_formulas": [{"formula": "TiMnGe", "space_group": "P-62m", "share_of_atoms": 0.375, "formation_energy_eV_per_atom": -0.582, "structure_is_from": "the Materials Project"}, {"formula": "TiMnIr2", "space_group": "Fm-3m", "share_of_atoms": 0.25, "formation_energy_eV_per_atom": -0.777, "structure_is_from": "the Materials Project"}, {"formula": "MnRhGe", "space_group": "P-62m", "share_of_atoms": 0.188, "formation_energy_eV_per_atom": -0.528, "structure_is_from": "the Materials Project"}, {"formula": "TiRhGe", "space_group": "Ima2", "share_of_atoms": 0.188, "formation_energy_eV_per_atom": -0.833, "structure_is_from": "the Materials Project"}], "energy_above_that_mixture_meV_per_atom": 152}, "notes_on_the_results": {"notes": ["With a gap as narrow as this crystal's, r²SCAN can put the wrong valley lowest, as it does in Ge.", "The formation energy is relative to ω-Ti (lower in r²SCAN than its usual form), antiferromagnetic δ-Mn (lower in r²SCAN than its usual form), fcc Rh, fcc Ir and diamond Ge.", "This is the lowest state found from six collinear starts. With the two compared states relaxed and with the full k-points, the best magnetic state is ferrimagnetic, with moments of up to 3.3 μB, and lies 109 meV per Mn higher.", "The band gap is direct, at Γ. The conduction bands are as low at M, to within 0.01 eV.", "Spin–orbit coupling changes the gap by at most a third, and on average narrows the direct gaps by under a third of the least one, so the bands are taken not to be inverted by it."]}, "run_times": {"relaxation_and_ground_state": ["The learned potential PET-OMat, first guess at the structure, which DFT may not use (8 atoms): 10 s on 4 vCPUs (AMD EPYC).", "r²SCAN single point, 7 runs (8 atoms): from 6 s (108 k-points) to 34 s (768 k-points, spin-polarised) on 4 vCPUs (AMD EPYC), summing to 1.8 min.", "r²SCAN single point, 3 runs (16 atoms, spin-polarised, light settings): from 14 s (200 k-points) to 35 s (256 k-points) on 16 vCPUs (AMD EPYC), summing to 77 s.", "r²SCAN relaxation (8 atoms, 245 k-points, 5 steps): 18 s on 4 vCPUs (AMD EPYC).", "r²SCAN relaxation (8 atoms, 294 k-points, spin-polarised, 8 steps): 27 s on 16 vCPUs (AMD EPYC).", "r²SCAN single point, 3 runs (8 atoms, spin-polarised, light settings): from 51 s (392 k-points) to 82 s (512 k-points) on 4 vCPUs (AMD EPYC), summing to 3.2 min.", "r²SCAN single point with band energies, 2 runs (8 atoms, 216 k-points): 12 s (bands at 13 k-points) and 18 s (bands at 123 k-points) on 4 vCPUs (AMD EPYC).", "r²SCAN+SOC single point with band energies (8 atoms, 108 k-points, bands at 10 k-points): 19 s on 4 vCPUs (AMD EPYC).", "r²SCAN+SOC single point with band energies (8 atoms, 108 k-points, with a search for the band edges over many further k-points): 10 s on 16 vCPUs (AMD EPYC).", "Together these used 55 vCPU-minutes."]}}